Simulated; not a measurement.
{"stack_from_the_bottom_up": "Cu(111) | about 3 O atoms per nm² | Ru(0001)", "subject": "The electrical resistance and the adhesion of a join that holds foreign atoms, such as an etch, a precursor or the air leaves, as at the floor of a via in a chip's wiring.", "series": ["Cu(111) | about 3 O atoms per nm² | another conductor (what changes is that conductor, and with it the match of the lattices)", "Ru(0001) | about 3 O atoms per nm² | another conductor (what changes is that conductor, and with it the match of the lattices)", "O between Cu(111) and Ru(0001) (what changes is its amount)"], "method": {"structure": "Plane-wave PAW r²SCAN in our DFT code, at 0 K, with a smooth cutoff centred on 540 eV and no spin–orbit coupling. The slab has 125 atoms and 74 Å², with vacuum beyond it and a dipole correction. Its crystals share one plane lattice, at which each bulk was relaxed along the normal. Each lead's outer planes keep that bulk's spacing, and the upper ones move as one block. The rest was relaxed with 12 k-points in the plane and 0.2 eV of Gaussian smearing, without spin.", "search": "The learned potentials PET-MAD-XS and PET-MAD proposed forms, in 1,575 relaxations and short anneals. Those varied each crystal's translation and twin, the foreign atoms' places, and the number of each lead's atoms at its face (by whole formula units), which come from or go to its bulk. The first, independent searches ended 0.00, 0.05, 0.07 and 0.07 J/m² over PET-MAD's lowest, and others went on from their forms, so a lower one may well exist. r²SCAN relaxed 12 forms, and the lowest that kept both leads' crystals whole is given. The faces, their orientation and the repeat were chosen, and the foreign atoms were kept at the join and from forming a gas's molecules, so their loss wasn't tried.", "resistance": "Landauer transmission at zero bias between two semi-infinite perfect crystals, from plane-wave PAW DFT in our DFT code, in r²SCAN, PBEsol and LAK (the meta-GGA of Lebeda, Aschebrock and Kümmel), all on one structure. The junction's potential comes from a slab of 262 atoms, with about 15 Å or more of each crystal, k-points that span 38 Å or more, a Gaussian smearing of 0.1 eV and no search for lower electronic states. Each crystal's potential comes from a bulk run of its own. The plane waves fade out smoothly around 540 eV in r²SCAN, 510 eV in PBEsol and 570 eV in LAK. The conductance per area, G, is averaged over the electrons' energies at 300 K, with the atoms at rest, and is summed over 74 inequivalent k-points in r²SCAN, on a fixed mesh of 12×12. With G₁ and G₂ the perfect crystals' ballistic conductances, the specific resistance is 1/G − (1/G₁ + 1/G₂)/2, a formula that takes the arriving electrons' directions to be randomised. 1 fΩ m² is 10⁻¹⁵ Ω m².", "adhesion": "The work of separation is the least that was found for a cut at the join, with the foreign atoms free to take any place on either face, so a fast crack may need more. The leads' atoms only relax after each such move, though that can rebuild a face. None comes from or goes to the bulk on parting, so the faces keep any vacancies of the join. The potentials relaxed 816 partings, and r²SCAN their best 6. Those came from two independent searches, whose works differed by 0.07 J/m² (2.9%). They tried other places for the foreign atoms only in cuts that ran among them or within about a plane of the nearest, though then from any depth, and only relaxed the other cuts. Each half keeps the stack's plane lattice, and was shaken and relaxed by r²SCAN, with no other search for reconstructions. The energies are single points with 24 k-points and 0.15 eV of smearing, extrapolated to none, each with a search for lower electronic states, which tries other magnetic orders in r²SCAN only. PBEsol and RPBE use r²SCAN's structures, scaled evenly to their own mean volume of the two leads."}, "checks_and_errors": {"resistance": "This method missed its lab check. On sharp joins of 27 pairs of elemental metals, the main method differed from the resistances measured in cold, mostly sputtered multilayers by a factor of 1.8 on average, with 16 too high, and several off by over threefold. A magnet counted by a quarter of the sum of its two spins' resistances. Without the 4 pairs that mix most in those samples the mean factor was 1.6. Where two pairs' measurements differ by over 75%, it ordered them rightly 83% of the time. Through a layer of h-BN it was many orders of magnitude under the one measurement, whose transferred sheet may not have been in clean contact. We found no usable measurement for a conducting liner, a residue or a compound's join. As a second code, SIESTA with TBtrans repeated 88 of our smaller junctions in PBEsol, on the same structures and by the same formula. Of those, 53 had a liner or residue, and 81 were drawn at random. It gave no result on 2 more. It hadn't finished 2 more. Our DFT code's whole resistance differed from SIESTA's by a median 1.9%, and by at most 17%.", "adhesion": "Works of adhesion missed our lab check, on 12 similar pairs, nearly all with Cu. Clean cells at 0 K differed from the measurements, most of which were made hot, by 99% of their size on average (10 too high).", "our_tests_of_these_stacks": "In 12 stacks, longer leads with refined k-points moved the resistance by under 4%, but by 9% through graphene. In eight, denser k-points moved the work by under 1%. The structure is far less sure. Nearly tied forms have differed twofold in resistance. In ten such joins a repeat of 1.6 to 2 times the area, with nearly the same amount, changed the resistance by a median 11% and by up to 33%. It changed the work by a median 11% and by up to 43%, except that the weakest join's doubled. Those changes include any misses of the searches. In 12 drawn at random, a search of twice the effort from another seed ended over 0.01 J/m² lower twice and higher twice, by up to 0.09 J/m² (about 4% of a typical work). ", "limits": "A join with foreign atoms is in the lowest form that was found with the conductors' faces free to rearrange, and not as a process would leave it. Leads of one conductor are aligned or twinned, so their clean join has no ordinary grain boundary and little or no resistance, whereas two conductors' has its own. The repeat is too small for wide islands. Semilocal functionals can make an oxide or a halide conduct too well."}, "layers_in_r²SCAN": {"lower Cu": {"crystal": "fcc", "surface_cells": 13, "principal_strains_in_the_plane_percent": [1.4, 1.4], "strain_along_the_normal_percent": -1.0}, "O": {"atoms": {"O": 2}, "atoms_per_nm2": 2.7, "range_of_their_heights_A": 2.02}, "upper Ru": {"crystal": "hcp", "surface_cells": 12, "principal_strains_in_the_plane_percent": [-1.3, -1.3], "strain_along_the_normal_percent": 0.7, "least_angle_between_its_closest_rows_and_those_of_the_crystal_below_deg": 16}, "atoms_added_to_the_lower_and_the_upper_lead's_perfect_face": [-2, 0]}, "resistance": {"by_method": {"r²SCAN": {"specific_resistance_fOhm_m2": 0.961, "conductance_per_fOhm_m2": 0.5882, "perfect_crystal's_ballistic_conductance_per_fOhm_m2": {"lower Cu": 1.11, "upper Ru": 1.73}, "percent_of_channels_reflected": {"lower Cu": 47.0, "upper Ru": 66.0}, "percent_that_must_reflect_for_want_of_a_channel_at_the_same_wavevector_of_this_cell": {"lower Cu": 0.0, "upper Ru": 36.0}, "change_in_the_resistance_on_every_other_k_point_percent": -2.7}, "PBEsol": {"specific_resistance_fOhm_m2": 0.957, "conductance_per_fOhm_m2": 0.5887, "perfect_crystal's_ballistic_conductance_per_fOhm_m2": {"lower Cu": 1.11, "upper Ru": 1.72}, "percent_of_channels_reflected": {"lower Cu": 46.9, "upper Ru": 65.7}, "percent_that_must_reflect_for_want_of_a_channel_at_the_same_wavevector_of_this_cell": {"lower Cu": 0.0, "upper Ru": 35.0}, "change_in_the_resistance_on_every_other_k_point_percent": -1.5}, "LAK": {"specific_resistance_fOhm_m2": 0.965, "conductance_per_fOhm_m2": 0.5873, "perfect_crystal's_ballistic_conductance_per_fOhm_m2": {"lower Cu": 1.11, "upper Ru": 1.74}, "percent_of_channels_reflected": {"lower Cu": 47.2, "upper Ru": 66.2}, "percent_that_must_reflect_for_want_of_a_channel_at_the_same_wavevector_of_this_cell": {"lower Cu": 0.0, "upper Ru": 36.0}, "change_in_the_resistance_on_every_other_k_point_percent": -3.2}}, "range_across_methods_as_percent_of_their_mean": 0.9, "what_it_adds_to_a_via_of_10_by_10_nm_in_r²SCAN_ohm": 9.61}, "adhesion": {"the weakest cut": {"work_of_separation_J_m2": {"r²SCAN": 2.53, "PBEsol": 2.65, "RPBE": 1.69}, "O_atoms_on_each_half": {"lower": 0, "upper": 2}, "outer_layers_of_each_relaxed_half_ending_at_its_face": {"lower": "13 Cu / 13 Cu / 13 Cu", "upper": "12 Ru / 11 Cu / 2 O"}, "work_functions_of_the_parted_faces_in_r²SCAN_eV": {"lower half": 4.78, "upper half": 5.16}}}, "the_last_work_in_two_codes_by_r²SCAN_on_the_relaxation's_k_points_J_m2": {"VASP": 2.52, "our DFT code": 2.52}, "other_low_forms": [{"r²SCAN_energy_over_the_given_form_J_m2": 0.02, "r²SCAN_specific_resistance_fOhm_m2": 0.959}, {"r²SCAN_energy_over_the_given_form_J_m2": 0.027, "atoms_added_to_the_lower_and_the_upper_lead's_perfect_face": [-1, 0], "r²SCAN_specific_resistance_fOhm_m2": 0.849}], "with_copper_for_comparison": {"Cu(111) | about 3 O atoms per nm² | Cu(111)": {"specific_resistance_fOhm_m2": {"r²SCAN": 0.345, "PBEsol": 0.337, "LAK": 0.352}, "work_of_separation_J_m2": {"r²SCAN": 2.54, "PBEsol": 2.65, "RPBE": 1.66}}}, "bonds_and_charges_in_r²SCAN": {"O": {"its_atoms": {"O": {"atoms": 2, "mean_bader_charge_e": -1.0}}, "their_neighbours": {"O-O": {"shortest_A": 2.61}, "O-Cu": {"shortest_A": 1.94, "within_2.38_A": {"for_each_atom": 2.5, "mean_A": 1.97}}, "O-Ru": {"shortest_A": 1.97, "within_2.53_A": {"for_each_atom": 1.5, "mean_A": 1.97}}}, "the_leads'_atoms_within_its_range_of_heights": {"Cu": {"atoms": 11, "mean_bader_charge_e": 0.08}}, "the_leads'_atoms_that_it_touches_beyond_that_range": {"Cu": {"atoms": 3, "mean_bader_charge_e": 0.23}, "Ru": {"atoms": 3, "mean_bader_charge_e": 0.21}}}, "the leads' deeper relaxed planes": {"lower Cu": {"Cu": {"atoms": 23, "mean_bader_charge_e": 0.0}}, "upper Ru": {"Ru": {"atoms": 24, "mean_bader_charge_e": 0.01}}}, "net_bader_charge_e_per_nm2": {"O": -2.7}}, "notes": ["From the bottom up, the repeat's layers of atoms around the O are 13 Cu / 13 Cu / 1 O / 11 Cu / 1 O / 12 Ru / 12 Ru, with 2.1, 1.1, 1.1, 1.0, 1.2 and 2.1 Å between their mean heights. The plane there that the fewest bonds between the leads' atoms cross has 71% as many as in the lower crystal, counting a bond as fading from 2.72 to 3.04 Å."], "structure": {"about": "The relaxed slab. Its first 26 atoms and its next 24 are perfect crystal, which the lower and the upper lead continue.", "cell_A": [[9.2423, 0.0, 0.0], [-4.6212, 8.0041, 0.0], [0.0, 0.0, 33.0]], "atoms_A": [["Cu", 4.977, 4.105, 8.544], ["Cu", 4.266, 6.567, 8.544], ["Cu", 8.176, 1.026, 8.544], ["Cu", -1.777, 3.489, 8.544], ["Cu", -2.488, 5.952, 8.544], ["Cu", 1.422, 0.41, 8.544], ["Cu", 0.711, 2.873, 8.544], ["Cu", 0.0, 5.336, 8.544], ["Cu", -0.711, 7.799, 8.544], ["Cu", 3.199, 2.258, 8.544], ["Cu", 2.488, 4.72, 8.544], ["Cu", 1.777, 7.183, 8.544], ["Cu", 5.688, 1.642, 8.544], ["Cu", 3.91, 5.131, 6.5], ["Cu", 3.199, 7.594, 6.5], ["Cu", 7.11, 2.052, 6.5], ["Cu", 6.399, 4.515, 6.5], ["Cu", -3.555, 6.978, 6.5], ["Cu", 0.355, 1.437, 6.5], ["Cu", -0.355, 3.899, 6.5], ["Cu", -1.066, 6.362, 6.5], ["Cu", 2.844, 0.821, 6.5], ["Cu", 2.133, 3.284, 6.5], ["Cu", 1.422, 5.747, 6.5], ["Cu", 5.332, 0.205, 6.5], ["Cu", 4.621, 2.668, 6.5], ["Ru", -1.565, 3.041, 23.32], ["Ru", 0.746, 1.707, 23.32], ["Ru", 3.056, 0.373, 23.32], ["Ru", 0.746, 7.043, 23.32], ["Ru", 3.056, 5.709, 23.32], ["Ru", 5.367, 4.375, 23.32], ["Ru", 5.367, 1.707, 23.32], ["Ru", 7.677, 0.373, 23.32], ["Ru", -3.876, 7.043, 23.32], ["Ru", -1.565, 5.709, 23.32], ["Ru", 0.746, 4.375, 23.32], ["Ru", 3.056, 3.041, 23.32], ["Ru", -0.025, 3.041, 25.466], ["Ru", 2.286, 1.707, 25.466], ["Ru", 4.597, 0.373, 25.466], ["Ru", 2.286, 7.043, 25.466], ["Ru", 4.597, 5.709, 25.466], ["Ru", -2.335, 4.375, 25.466], ["Ru", 6.907, 1.707, 25.466], ["Ru", -0.025, 0.373, 25.466], ["Ru", -2.335, 7.043, 25.466], ["Ru", -0.025, 5.709, 25.466], ["Ru", 2.286, 4.375, 25.466], ["Ru", 4.597, 3.041, 25.466], ["Cu", -1.571, 3.036, 14.746], ["Cu", 2.945, 5.786, 14.721], ["Cu", 5.357, 1.702, 14.765], ["Cu", 0.822, 4.39, 14.762], ["Cu", 0.704, 6.975, 14.738], ["Cu", 3.158, 3.125, 14.751], ["Cu", 0.788, 1.923, 14.815], ["Cu", 3.217, 0.301, 14.769], ["Cu", -1.5, 5.509, 14.741], ["Cu", 7.499, 0.474, 14.732], ["Cu", 5.351, 4.283, 14.729], ["Cu", 7.06, 1.993, 12.646], ["Cu", 6.494, 4.515, 12.646], ["Cu", -3.571, 6.839, 12.769], ["Cu", 0.194, 1.415, 12.532], ["Cu", -0.391, 3.897, 12.674], ["Cu", -0.993, 6.434, 12.61], ["Cu", 2.941, 0.969, 12.459], ["Cu", 2.042, 3.335, 12.621], ["Cu", 1.412, 5.731, 12.665], ["Cu", 5.343, 0.246, 12.661], ["Cu", 4.64, 2.727, 12.658], ["Cu", 3.94, 5.05, 12.654], ["Cu", 3.164, 7.456, 12.594], ["Cu", 6.047, 3.086, 10.585], ["Cu", 5.337, 5.527, 10.624], ["Cu", 4.62, 7.954, 10.578], ["Cu", -0.746, 2.478, 10.578], ["Cu", -1.416, 4.947, 10.583], ["Cu", -2.142, 7.382, 10.581], ["Cu", 1.738, 1.86, 10.541], ["Cu", 1.038, 4.315, 10.58], ["Cu", 0.377, 6.785, 10.582], ["Cu", 4.314, 1.241, 10.553], ["Cu", 3.535, 3.659, 10.589], ["Cu", 2.842, 6.104, 10.571], ["Cu", 6.778, 0.597, 10.58], ["Ru", -0.026, 5.715, 16.926], ["Ru", 2.322, 1.741, 16.928], ["Ru", 4.6, 0.358, 16.92], ["Ru", 2.255, 7.051, 16.913], ["Ru", 4.564, 5.656, 16.871], ["Ru", -2.323, 4.342, 16.926], ["Ru", 6.921, 1.717, 16.932], ["Ru", -0.033, 3.044, 16.922], ["Ru", -0.055, 0.42, 16.87], ["Ru", -2.277, 7.033, 16.877], ["Ru", 2.31, 4.377, 16.925], ["Ru", 4.598, 3.047, 16.934], ["Ru", -1.562, 3.039, 19.04], ["Ru", 0.744, 1.698, 18.994], ["Ru", 3.053, 0.362, 18.999], ["Ru", 0.745, 7.042, 19.032], ["Ru", 3.068, 5.715, 18.998], ["Ru", 5.364, 4.387, 19.007], ["Ru", 5.373, 1.706, 19.018], ["Ru", 7.693, 0.373, 19.0], ["Ru", -3.873, 7.045, 19.056], ["Ru", -1.57, 5.717, 19.004], ["Ru", 0.749, 4.379, 19.009], ["Ru", 3.059, 3.04, 19.027], ["Ru", -0.016, 3.039, 21.167], ["Ru", 2.292, 1.708, 21.185], ["Ru", 4.597, 0.372, 21.167], ["Ru", 2.286, 7.043, 21.183], ["Ru", 4.6, 5.709, 21.177], ["Ru", -2.329, 4.372, 21.185], ["Ru", 6.913, 1.702, 21.169], ["Ru", -0.02, 0.374, 21.178], ["Ru", -2.33, 7.043, 21.178], ["Ru", -0.023, 5.708, 21.169], ["Ru", 2.293, 4.378, 21.166], ["Ru", 4.603, 3.043, 21.167], ["O", 1.529, 0.486, 13.699], ["O", -3.88, 7.031, 15.716]]}, "run_times": ["r²SCAN relaxation of a bulk crystal, in our DFT code, 2 runs (1 to 2 atoms): 5 to 13 s each on 8 vCPUs (AMD EPYC).", "r²SCAN relaxation of the bulk crystals on their common plane lattice, in our DFT code (1 atoms): 12 s on 16 vCPUs (AMD EPYC).", "search for the stack's forms with the learned potentials PET-MAD-XS and PET-MAD, 7 runs (125 to 127 atoms): 889 to 2,332 s each on 16 vCPUs (AMD EPYC, Intel Xeon).", "r²SCAN relaxation of the stack, in our DFT code, 12 runs (124 to 127 atoms): 371 to 1,040 s each on 16 vCPUs (AMD EPYC, AMD EPYC 9755, AMD EPYC 9R45, Intel Xeon, Intel Xeon 6975P-C).", "r²SCAN single point of a strained bulk crystal, in our DFT code (1 atoms): 26 s on 16 vCPUs (AMD EPYC).", "r²SCAN single point, in our DFT code, 3 runs (125 to 126 atoms): 86 to 107 s each on one H100.", "search for the weakest cut with the learned potentials PET-MAD-XS and PET-MAD, 2 runs (125 atoms): 208 to 280 s each on 16 vCPUs (AMD EPYC).", "r²SCAN relaxation of one of the parted halves, in our DFT code, 12 runs (52 to 73 atoms): 69 to 538 s each on 16 vCPUs (AMD EPYC, AMD EPYC 9755, Intel Xeon, Intel Xeon 6975P-C).", "r²SCAN single point, in our DFT code, 2 runs (52 to 73 atoms): 1,341 to 2,418 s each on 16 vCPUs (Intel Xeon).", "PBEsol relaxation of a bulk crystal, in our DFT code (1 atoms): 4 s on 8 vCPUs (AMD EPYC).", "PBEsol relaxation of a bulk crystal, in our DFT code (2 atoms): 8 s on 16 vCPUs (AMD EPYC).", "PBEsol single point, in our DFT code, 2 runs (52 to 73 atoms): 1,110 to 1,852 s each on 16 vCPUs (Intel Xeon, Intel Xeon Platinum 8488C).", "RPBE relaxation of a bulk crystal, in our DFT code (1 atoms): 5 s on 8 vCPUs (AMD EPYC).", "RPBE relaxation of a bulk crystal, in our DFT code (2 atoms): 6 s on 16 vCPUs (AMD EPYC).", "RPBE single point, in our DFT code, 2 runs (52 to 73 atoms): 568 to 1,054 s each on 16 vCPUs (Intel Xeon 6975P-C, Intel Xeon Platinum 8488C).", "PBEsol single point, in our DFT code (125 atoms): 51 s on one H100.", "RPBE single point, in our DFT code (125 atoms): 48 s on one H100.", "r²SCAN transmission in our DFT code, 3 runs (262 to 263 atoms): 181 to 210 s each on one H100.", "PBEsol transmission in our DFT code (262 atoms): 175 s on one H100.", "LAK transmission in our DFT code (262 atoms): 242 s on one H100."]}